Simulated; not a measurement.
{"formula": "KLiNp2Se4", "space_group": "Cmcm", "property": "Bader charges", "method": {"name": "r²SCAN+rVV10, with Bader's analysis of the density", "program": "our DFT code", "known_error": "In our tests on over 100 crystals, our DFT code's and VASP's mean charges of an element differed by 0.01 e in the median, and by about 0.3 e at most, in perchlorates, where our DFT code's match a calculation with all the electrons."}, "notes": ["Sites are numbered by element in the order of the structure's list, and are given only where an element's atoms differ by 0.05 e or more.", "A Bader charge is not an oxidation state: in a salt it's usually smaller, and in an alloy it also counts how the atoms share the space.", "Our own script averages the atoms' charges, and gives any maximum of the density on a bond between two like atoms of a non-metal or metalloid to those atoms.", "The values leave out spin–orbit coupling.", "The remaining notes are on the crystal's structure and ground state.", "A partly filled 5f shell has several states in r²SCAN, and a calculation can end in one that is up to 0.1 eV per atom above the lowest, with another gap and another ranking of the magnetic orders.", "The ground state's moments on neptunium are the spins alone, without the orbital moments that spin–orbit coupling brings. The real moments on neptunium, and their order, may be quite different, or they may vanish.", "r²SCAN puts the filled 5f levels of neptunium too high and the empty ones too low, so the real gap may be much wider than r²SCAN's.", "The ground state's two gaps alone don't show whether spin–orbit coupling has inverted the bands.", "r²SCAN+rVV10 can choose the wrong magnetic order, or give one to a crystal that really has none."], "structure": {"cell": {"a": 4.255, "b": 14.114, "c": 14.724}, "sites": [["K", "4c", 0, 0.109, 0.25], ["Li", "4c", 0, 0.837, 0.25], ["Np", "8f", 0, 0.3666, 0.0612], ["Se", "4a", 0, 0, 0], ["Se", "4c", 0, 0.4315, 0.25], ["Se", "8f", 0, 0.2657, 0.6122]], "relaxed_in": "r²SCAN+rVV10", "starting_structure": "a calculated one from the Alexandria database"}, "values": {"mean_charges_e": {"K": 0.83, "Li": 0.87, "Np": 1.78, "Se": -1.31}, "charges_of_unlike_sites_e": {"Se1": -1.27, "Se2": -1.38, "Se3": -1.3}, "mean_basin_volumes_Å3": {"K": 21.9, "Li": 3.5, "Np": 22.3, "Se": 37.8}}, "ground_state": {"method": "r²SCAN+rVV10", "program": "our DFT code", "energy_above_hull_meV_per_atom": 6, "magnetic_order": "antiferromagnetic"}, "run_times": {"this_property": ["Our DFT code, r²SCAN+rVV10 single point with Bader charges (16 atoms, 192 k-points, spin-polarised): 5.3 min on 16 vCPUs (Intel Xeon)."]}}